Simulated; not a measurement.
{"formula": "C26H29NO6", "space_group": "P1", "property": "spin–orbit splittings at the band edges", "method": {"name": "r²SCAN with spin–orbit coupling", "program": "dft", "known_error": "In our tests on 11 semiconductors with no atom heavier than tellurium, r²SCAN's split-off energies were typically 5% under the measured ones (in Carrier and Wei, arXiv:cond-mat/0403409), while its gaps are usually too narrow, and its spin splittings have had only one test against measurement (Sakano et al., arXiv:1205.3005)."}, "notes": ["The bands, and so the gap, were made self-consistent with spin–orbit coupling, with no atom moved.", "The remaining notes are on the crystal's structure and ground state.", "In a crystal of molecules, the gap in r²SCAN+rVV10 was typically 35 to 45% narrower than by G₀W₀ in our tests."], "values": {"r²SCAN_gap_without_the_coupling_eV": 3.73, "r²SCAN_gap_with_the_coupling_eV": 3.73, "valence_top_at": "Γ", "conduction_bottom_at": "Γ", "valence_spin_splitting_meV": 0, "valence_spin_splitting_coefficient_α_eV_Å": "under 0.05", "conduction_spin_splitting_meV": 0, "conduction_spin_splitting_coefficient_α_eV_Å": "under 0.05"}, "structure": {"cell": {"a": 6.522, "b": 7.715, "c": 10.804, "alpha": 73.03, "beta": 86.13, "gamma": 87.87}, "sites": [["C", "1a", 0, 0, 0], ["C", "1a", 0.0006, 0.6821, 0.9921], ["C", "1a", 0.1103, 0.2274, 0.8123], ["C", "1a", 0.1171, 0.0429, 0.8709], ["C", "1a", 0.1376, 0.9452, 0.1151], ["C", "1a", 0.1428, 0.7213, 0.8679], ["C", "1a", 0.1839, 0.9195, 0.8062], ["C", "1a", 0.1983, 0.3011, 0.6879], ["C", "1a", 0.2275, 0.4513, 0.1385], ["C", "1a", 0.2595, 0.7725, 0.1207], ["C", "1a", 0.2673, -0.0094, 0.6797], ["C", "1a", 0.2781, 0.1773, 0.6234], ["C", "1a", 0.5021, 0.0324, 0.3419], ["C", "1a", 0.5241, 0.8597, 0.4272], ["C", "1a", 0.627, 0.0699, 0.8751], ["C", "1a", 0.6564, 0.1592, 0.324], ["C", "1a", 0.6614, 0.1779, 0.967], ["C", "1a", 0.6993, 0.8128, 0.4982], ["C", "1a", 0.7155, 0.9062, 0.8941], ["C", "1a", 0.729, 0.626, 0.5909], ["C", "1a", 0.7431, 0.4804, 0.5193], ["C", "1a", 0.8324, 0.112, 0.3932], ["C", "1a", 0.8525, 0.9402, 0.4802], ["C", "1a", 0.8588, 0.8422, 0.0023], ["C", "1a", 0.8899, 0.183, 0.9907], ["C", "1a", 0.8877, 0.5346, 0.399], ["H", "1a", 0.0001, 0.6102, 0.1915], ["H", "1a", 0.0423, 0.9279, 0.2054], ["H", "1a", 0.0713, 0.6673, 0.7986], ["H", "1a", 0.1164, 0.3492, 0.139], ["H", "1a", 0.1537, 0.5135, 0.5386], ["H", "1a", 0.245, 0.0542, 0.1063], ["H", "1a", 0.286, 0.6418, 0.8872], ["H", "1a", 0.2884, 0.4215, 0.2341], ["H", "1a", 0.3252, 0.9004, 0.6247], ["H", "1a", 0.3354, 0.7217, 0.2116], ["H", "1a", 0.3506, 0.4532, 0.0648], ["H", "1a", 0.3456, 0.2303, 0.5255], ["H", "1a", 0.3748, 0.7921, 0.0398], ["H", "1a", 0.3625, 0.0687, 0.2903], ["H", "1a", 0.4029, 0.7621, 0.4393], ["H", "1a", 0.4427, 0.5592, 0.6608], ["H", "1a", 0.5256, 0.1262, 0.7974], ["H", "1a", 0.5921, 0.1039, 0.063], ["H", "1a", 0.6005, 0.4188, 0.8453], ["H", "1a", 0.591, 0.4611, 0.4896], ["H", "1a", 0.6396, 0.295, 0.2588], ["H", "1a", 0.6895, 0.8222, 0.8316], ["H", "1a", 0.7703, 0.7994, 0.0961], ["H", "1a", 0.7957, 0.3524, 0.5854], ["H", "1a", 0.8719, 0.6241, 0.6383], ["H", "1a", 0.9019, 0.2261, 0.0775], ["H", "1a", 0.9072, 0.5647, 0.9985], ["H", "1a", 0.9533, 0.2094, 0.381], ["H", "1a", 0.9887, 0.905, 0.5355], ["O", "1a", 0.0777, 0.5522, 0.4104], ["O", "1a", 0.2021, 0.4839, 0.6326], ["O", "1a", 0.5725, 0.583, 0.6936], ["O", "1a", 0.5688, 0.3517, 0.9364], ["O", "1a", 0.8124, 0.5623, 0.2905], ["O", "1a", 0.9962, 0.3193, 0.8846], ["N", "1a", 0.1186, 0.6284, 0.114]], "relaxed_in": "r²SCAN+rVV10", "starting_structure": "a measured one from the Crystallography Open Database"}, "ground_state": {"method": "r²SCAN+rVV10", "program": "dft", "energy_above_hull_meV_per_atom": 175, "magnetic_order": "none"}, "notes_on_the_results": {"notes": ["Without the coupling, neither edge is a threefold level that lies clear of the other bands, so no split-off energy is given.", "Spins at the valence edge: the band's two branches lie within 1 meV of each other. Near Γ they have no splitting that is linear in k, or one with a coefficient under 0.05 eV Å.", "Spins at the conduction edge: the band's two branches lie within 1 meV of each other. Near Γ they have no splitting that is linear in k, or one with a coefficient under 0.05 eV Å.", "The remaining notes are on the crystal's structure and ground state.", "Its volume ends 5% smaller than in the measured structure from which it began. The calculation leaves out thermal and zero-point expansion."]}, "run_times": {"this_property": ["r²SCAN single point, 2 runs (62 atoms): 11 s (18 k-points) and 20 s (90 k-points) on 16 vCPUs.", "r²SCAN single point with band energies, 2 runs (62 atoms, 18 k-points): 18 s (bands at 31 k-points) and 33 s (bands at 109 k-points) on 16 vCPUs (AMD EPYC).", "r²SCAN+SOC single point with band energies (62 atoms, 18 k-points, with a search for the band edges over many further k-points): 3.0 min on 16 vCPUs (Intel Xeon).", "Together these used 70 vCPU-minutes."]}}